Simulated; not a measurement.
{"subject": "A step of wet etching: the Si–N bond of SiH–NH at a corner of the cage Si₄(NH)₆, whose other corners bear H, attacked in water by H₃PO₄, with 3 further water molecules", "context": "The cluster is a free molecule that stands for one site of silicon nitride, with no lattice to hold it. The etchant is met in hot phosphoric acid. Clusters and etchants are crossed systematically, so this needn't be a workable etch, and one step's rate isn't a film's etch rate.", "cluster_smiles": "N1[SiH]2N[SiH]3N[SiH]1N[SiH:1](N2)[NH:2]3", "etchant_smiles": "[OH:3]P(O)(O)=O", "numbered_atoms": "1 is the centre, 2 leaves it, and 3 or an atom like it attacks. Protons on N, O, S and halogens are free to move, so the names are of the starting forms.", "total_charge": 0, "method": {"search": "A learned potential (OrbMol-v2), with a correction for the solvent that we fitted to DFT, searched at random for the complexes, intermediates and saddles, with protons passing directly or by way of the other molecules. It kept only paths on which the named etchant breaks the named bond, though a water may bind the centre too, and which leave the cluster's other bonds whole. So an attack by another of the molecules, on another bond or on a capping group may be faster. Most of that search ran on a quicker network that we taught to copy the potential, which then refined the lowest. All structures are closed shells, so no path by way of radicals, or of the solid's own electrons and holes, was searched.", "structures_and_vibrations": "B3LYP-D4 in PySCF, in a C-PCM continuum of water with SMD's radii (but at least 2 Å for metals), then converged the lowest candidates, followed each saddle downhill to both its ends by relaxations in short steps, and gave the vibrations, by differences of its forces. Its basis is def2-SVP on H to F, and def2-TZVP on heavier atoms without the main groups' f functions, with diffuse functions on N, chalcogens and halogens. Every structure, vibration and energy here is from DFT or beyond. ", "energies": "Final energies are single points by PySCF, in the def2-TZVPD basis with density fitting, in SMD's continuum of water at 25 °C, with SMD18's radii for Br and I and at least 2 Å for each metal. Elements past Kr have def2's scalar-relativistic core potentials, and there is no other relativity, no spin–orbit coupling and no counterpoise correction. The second continuum is C-PCM, with 1.2 times the van der Waals radii (1.32 Å for H, and at least 2.4 Å for metals) and no surface tensions. The values in a vacuum are on the same structures. There most ions with two or more negative charges don't bind their last electrons, which only the basis holds in. CCSD(T) is a composite estimate of its basis limit in a vacuum, with ωB97M-V's solvation energy added: Hartree–Fock in quadruple zeta, MP2's correlation extrapolated from triple and quadruple zeta (both by PySCF), and Psi4's DLPNO-CCSD(T) less its local MP2 in triple zeta, with its normal cut-offs, but for a tight one on pairs and looser ones on triples. The bases are jun-cc-pV(n+d)Z for H, B to F and Al to Cl, cc-pwCVnZ for the d block, and aug-cc-pwCVnZ less its highest diffuse shell for the heavier p block, with core potentials from Cu on. The d block's outer cores and the heavier p block's d shells are correlated, and other cores are frozen. On 14 small reactions of ours, the local approximation was 0.014 eV (0.6% of their mean size) from canonical CCSD(T) on average, and at most 0.04 eV (3%), and bound every complex a little too weakly.", "charges_and_bond_orders": "Charges, Wiberg's bond orders (both in intrinsic atomic orbitals) and frontier levels are ωB97M-V's in SMD. Atoms are numbered by their lines in that point's own structure, and angles are in degrees.", "free_energies": "A free energy adds to each method's energy the zero-point and thermal terms of a rigid rotor and harmonic oscillator, with Grimme's free-rotor entropy for soft modes, at 1 mol/L. Each state is the lowest arrangement that was found for it, with no symmetry number or entropy of conformers, so values are for one bond. Changes of conformer and of hydrogen bonds, the moves of protons away from an intermediate's centre or within the reactants' and products' complexes, and a metal's uptake of water are all taken to be fast.", "barriers_and_rates": "The barrier is the largest rise in free energy along the path, from the separate reactants, their complex, or any intermediate that is reached before that rise's top. B3LYP-D4, with estimated thermal terms, judges which minima off the path are so reached. But where such a minimum seemed deep enough to raise the barrier, and its way in lay within about 30 kJ/mol of that top, ωB97M-V at 25 °C settles it for all methods. Every method's barrier is along the path that is lowest by ωB97M-V, which needn't be its own lowest. Rates are Eyring's, with no tunnelling or recrossing. The continuum is that of pure water at 25 °C at every temperature, which is a rough stand-in for a hot or concentrated bath, and its own entropy is counted in the energy. Bringing molecules together costs a gas's entropy here, so a barrier from the separate reactants probably grows too fast with temperature, by roughly 15 kJ/mol in 100 K, and these rates give no reliable activation energy."}, "known_errors": "These calculations missed their check against measurements, in every method. On 31 measured rates of molecules in water, ωB97M-V's barriers are 13 kJ/mol (17%) off on average, which is over a hundredfold in rate. It orders 49 of 53 clearly different pairs of molecules' rates rightly, but its differences are about as far off as the measured ones are large. Against 19 etch rates of Si, Ge and their compounds, each taken as one site's barrier, it's 27 kJ/mol (30%) off, and orders only 16 of 21 clear pairs rightly, so it doesn't predict selectivities. Its 22 activation energies are 30 kJ/mol (51%) too low on average. No molecule tested an oxidation, fluoride's attack on Si, or any bond of Si or Ge but Si–O, and nothing tested HfO₂, ZrO₂, a low-k film or any III–V compound but AlN. For Si–N bonds, ωB97M-V's barriers are 38 kJ/mol (40%) too low on average against six etch rates of silicon nitride, and they wrongly make it faster than silica in dilute HF. In our own tests, three new searches in place of the one, with an earlier and less thorough way of following them up, moved 102 barriers by 4 kJ/mol (6%) on average, 13 of them by over 10, and by at most 26. Converging and vibrating the structures again in a triple-zeta basis on every atom moved 21 smaller cases' barriers by 1.2 kJ/mol (1.4%) on average, and by at most 4. The forces leave out the grid's response. Adding it, on a finer grid, moved 34 structures' free energies by 0.3 kJ/mol on average (0.4% of a typical barrier), and by at most 3.", "separate_reactants": {"about": "The zero of every level is the cluster alone at 1 mol/L, and the etchant together with its waters at 1 mol/L, each in the continuum.", "cluster": {"centre": "Si8", "centre's_charge": 1.47, "centre's_neighbours": [{"atoms": "Si8–N10", "group": "NH(Si), which leaves", "length_ang": 1.748, "bond_order": 0.76, "charge": -1.2, "hydrogen_bonds_accepted": 0}, {"atoms": "Si8–N7", "group": "NH(Si)", "length_ang": 1.74, "bond_order": 0.8, "charge": -1.2, "hydrogen_bonds_accepted": 0, "angle_from_the_leaving_atom": 106}, {"atoms": "Si8–N9", "group": "NH(Si)", "length_ang": 1.754, "bond_order": 0.75, "charge": -1.2, "hydrogen_bonds_accepted": 0, "angle_from_the_leaving_atom": 108}, {"atoms": "Si8–H18", "group": "H", "length_ang": 1.475, "bond_order": 0.9, "charge": -0.16, "angle_from_the_leaving_atom": 112}], "highest_filled_eV": -9.244, "lowest_empty_eV": 0.757}, "etchant_with_its_waters": {"molecules": "H₃PO₄ + 3 H₂O", "highest_filled_eV": -11.023, "imaginary_modes_counted_as_real_per_cm": ["14i"]}}, "mechanism": "direct: no adduct of the new group was found to lie on the path", "lowest_path_found": [{"point": "the reactants' complex", "molecules": "Si₄H₁₁N₆⁺ + H₂PO₄⁻ + 3 H₂O", "free_energy_at_25_C_kJ_per_mol": {"ωB97M-V": -4.2, "PBE0-D3(BJ)": -16.3, "r²SCAN-D4": -10.8, "LC-ωPBE-D3(BJ)": -15.1, "ωB97M-V in C-PCM": 3.7}, "energy_without_thermal_terms_by_ωB97M-V_kJ_per_mol": -68.2, "centre": "Si8", "centre's_charge": 1.5, "centre's_neighbours": [{"atoms": "Si8–N10", "group": "NH₂(Si), which leaves", "length_ang": 1.873, "bond_order": 0.54, "charge": -0.97, "hydrogen_bonds_accepted": 0}, {"atoms": "Si8–N7", "group": "NH(Si)", "length_ang": 1.711, "bond_order": 0.86, "charge": -1.19, "hydrogen_bonds_accepted": 0, "angle_from_the_leaving_atom": 105}, {"atoms": "Si8–N9", "group": "NH(Si)", "length_ang": 1.711, "bond_order": 0.84, "charge": -1.19, "hydrogen_bonds_accepted": 0, "angle_from_the_leaving_atom": 102}, {"atoms": "Si8–H26", "group": "H", "length_ang": 1.467, "bond_order": 0.91, "charge": -0.13, "angle_from_the_leaving_atom": 106}]}, {"point": "saddle 1", "what": "Between the two ends of its descents, Si8–O14 forms, Si8–N10 breaks, H31 moves from O14 to O17, H34 moves from O17 to O18 and H37 moves from O18 to O13.", "unstable_mode_per_cm": "583i", "that_mode_mostly_changes": ["O17–H31", "O14–H31"], "free_energy_at_25_C_kJ_per_mol": {"ωB97M-V": 11.4, "PBE0-D3(BJ)": -2.1, "r²SCAN-D4": -5.1, "LC-ωPBE-D3(BJ)": -0.7, "ωB97M-V in C-PCM": 20.6}, "energy_without_thermal_terms_by_ωB97M-V_kJ_per_mol": -55.8, "centre": "Si8", "centre's_charge": 1.47, "centre's_neighbours": [{"atoms": "Si8–N10", "group": "NH₂(Si), which leaves", "length_ang": 2.11, "bond_order": 0.37, "charge": -0.96, "hydrogen_bonds_accepted": 0}, {"atoms": "Si8–N7", "group": "NH(Si)", "length_ang": 1.743, "bond_order": 0.76, "charge": -1.19, "hydrogen_bonds_accepted": 0, "angle_from_the_leaving_atom": 91}, {"atoms": "Si8–N9", "group": "NH(Si)", "length_ang": 1.734, "bond_order": 0.79, "charge": -1.2, "hydrogen_bonds_accepted": 0, "angle_from_the_leaving_atom": 92}, {"atoms": "Si8–O14", "group": "OH(P)", "length_ang": 1.895, "bond_order": 0.42, "charge": -0.87, "hydrogen_bonds_accepted": 0, "angle_from_the_leaving_atom": 168}, {"atoms": "Si8–H26", "group": "H", "length_ang": 1.47, "bond_order": 0.86, "charge": -0.19, "angle_from_the_leaving_atom": 83}], "other_changing_bonds": [{"atoms": "O14–H31", "length_ang": 1.177, "bond_order": 0.44}, {"atoms": "O17–H31", "length_ang": 1.246, "bond_order": 0.39}, {"atoms": "O18–H34", "length_ang": 1.617, "bond_order": 0.15}]}, {"point": "the products' complex", "molecules": "Si₄H₁₃PN₆O₄ + 3 H₂O", "free_energy_at_25_C_kJ_per_mol": {"ωB97M-V": -117.1, "PBE0-D3(BJ)": -123.9, "r²SCAN-D4": -128.6, "LC-ωPBE-D3(BJ)": -124.2, "ωB97M-V in C-PCM": -107.5}, "energy_without_thermal_terms_by_ωB97M-V_kJ_per_mol": -184.6, "centre": "Si8", "centre's_charge": 1.58, "centre's_neighbours": [{"atoms": "Si8–N10", "group": "NH₃(Si), which leaves", "length_ang": 4.947, "bond_order": 0, "charge": -0.81, "hydrogen_bonds_accepted": 0}, {"atoms": "Si8–N7", "group": "NH(Si)", "length_ang": 1.711, "bond_order": 0.8, "charge": -1.2, "hydrogen_bonds_accepted": 0}, {"atoms": "Si8–N9", "group": "NH(Si)", "length_ang": 1.719, "bond_order": 0.78, "charge": -1.2, "hydrogen_bonds_accepted": 0}, {"atoms": "Si8–O14", "group": "O(P)", "length_ang": 1.662, "bond_order": 0.69, "charge": -0.99, "hydrogen_bonds_accepted": 0}, {"atoms": "Si8–H26", "group": "H", "length_ang": 1.475, "bond_order": 0.85, "charge": -0.2}]}], "barrier": {"at_25_C_kJ_per_mol": {"ωB97M-V": 15.6, "PBE0-D3(BJ)": 14.2, "r²SCAN-D4": 5.7, "LC-ωPBE-D3(BJ)": 14.4, "ωB97M-V in C-PCM": 20.6}, "range_over_the_methods_kJ_per_mol": 14.9, "that_range_as_percent_of_ωB97M-V's_barrier": 95, "by_ωB97M-V_it_runs": "from the reactants' complex to saddle 1", "its_parts_by_ωB97M-V_kJ_per_mol": {"energy_in_a_vacuum": -7.0, "the_continuum": 19.4, "zero_point_energy": -3.8, "thermal_enthalpy": -5.2, "minus_T_times_entropy": 12.2}, "the_same_rise_by_the_structures'_B3LYP-D4_kJ_per_mol": 19.8}, "rates": [{"celsius": 25, "barrier_by_ωB97M-V_kJ_per_mol": 15.6, "log10_of_the_rate_per_second_with_1_mol_per_L_of_etchant": {"ωB97M-V": 10.1, "PBE0-D3(BJ)": 10.3, "r²SCAN-D4": 11.8, "LC-ωPBE-D3(BJ)": 10.3, "ωB97M-V in C-PCM": 9.2}, "log10_of_the_dilute_rate_constant_from_the_separate_reactants_by_ωB97M-V_L_per_mol_s": "so high that the reactants' meeting would limit it"}, {"celsius": 80, "barrier_by_ωB97M-V_kJ_per_mol": 23.3, "log10_of_the_rate_per_second_with_1_mol_per_L_of_etchant": {"ωB97M-V": 9.4, "PBE0-D3(BJ)": 10.5, "r²SCAN-D4": 11.8, "LC-ωPBE-D3(BJ)": 10.5, "ωB97M-V in C-PCM": 8.1}}, {"celsius": 160, "barrier_by_ωB97M-V_kJ_per_mol": 40.6, "log10_of_the_rate_per_second_with_1_mol_per_L_of_etchant": {"ωB97M-V": 8.1, "PBE0-D3(BJ)": 9.7, "r²SCAN-D4": 10.0, "LC-ωPBE-D3(BJ)": 9.5, "ωB97M-V in C-PCM": 6.9}}], "net_reaction": {"about": "That bond's reaction with the neutral reagent, between separate molecules in the continuum with no explicit water, each at 1 mol/L but for water, which is pure. The form of N[SiH]1N[SiH]2N[SiH](N1)N[SiH](OP(=O)(O)O)N2 that is used has NH₃(Si) and O(P) in place of the named form's NH₂(Si) and OH(P), since none was found that is clearly lower by ωB97M-V. Against eight measured equilibria, ωB97M-V's net reactions are 28 kJ/mol (109%) too favourable for the four in which HF replaces a borate's OH, and 6 (47%) off on average for the rest.", "smiles": "N1[SiH]2N[SiH]3N[SiH]1N[SiH](N2)N3 + O=P(O)(O)O >> N[SiH]1N[SiH]2N[SiH](N1)N[SiH](OP(=O)(O)O)N2", "free_energy_at_25_C_kJ_per_mol": {"ωB97M-V": -131.1, "PBE0-D3(BJ)": -140.5, "r²SCAN-D4": -144.7, "LC-ωPBE-D3(BJ)": -140.5, "CCSD(T)": -131.8, "ωB97M-V in C-PCM": -121.2}, "energy_without_thermal_terms_by_ωB97M-V_kJ_per_mol": -189.8}, "other_saddles_or_held_points": {"about": "These are the structures' own B3LYP-D4 energies, with no thermal terms, above the reactants' complex. None is on the paths above.", "list": [{"between": ["the products' complex", "an adduct"], "is_a_saddle": true, "energy_kJ_per_mol": -18.3, "changing_bonds_ang": ["Si–N 2.37"]}, {"between": ["an adduct", "an adduct"], "is_a_saddle": true, "energy_kJ_per_mol": 0.1, "changing_bonds_ang": ["N–H 1.37", "O–H 1.15"]}, {"between": ["the reactants' complex", "an adduct"], "is_a_saddle": true, "energy_kJ_per_mol": 19.6, "changing_bonds_ang": ["Si–O 2.00", "O–H 1.13", "O–H 1.31"]}, {"between": ["the reactants' complex", "an adduct"], "is_a_saddle": true, "energy_kJ_per_mol": 23.8, "changing_bonds_ang": ["Si–O 2.81"]}]}, "starts_in_the_search": 9106, "series": ["SiR with three bridges to the cage Si₄(NH)₆, in which what changes is the group R on the centre", "SiH–NH at a corner of the cage Si₄(NH)₆, whose other corners bear H with each etchant"], "structures_ang": {"the separate cluster": ["N -1.149 0.694 -1.468", "Si -0.894 1.540 0.036", "N 0.832 1.786 0.140", "Si 1.798 0.337 0.097", "N 1.377 -0.472 -1.389", "Si -0.312 -0.833 -1.589", "N -0.745 -1.819 -0.207", "Si -0.462 -1.066 1.336", "N -1.338 0.453 1.327", "N 1.249 -0.708 1.377", "H -2.123 0.651 -1.780", "H -1.643 2.809 0.095", "H 1.180 2.532 -0.469", "H 3.242 0.625 0.190", "H 1.977 -1.271 -1.610", "H -0.625 -1.531 -2.850", "H -1.667 -2.259 -0.274", "H -0.871 -1.897 2.484", "H -1.422 0.899 2.244", "H 1.595 -0.468 2.310"], "the reactants' complex": ["N 0.493 3.564 -0.294", "Si 0.775 2.015 0.422", "N -0.813 1.340 0.797", "Si -1.964 1.346 -0.501", "N -2.034 2.908 -1.193", "Si -0.521 3.622 -1.702", "N 0.221 2.524 -2.849", "Si 0.531 0.933 -2.300", "N 1.398 0.978 -0.825", "N -1.128 0.267 -1.742", "O -0.382 -1.282 1.769", "P 0.182 -2.323 0.686", "O 1.660 -1.814 0.346", "O -0.597 -2.194 -0.601", "O 0.206 -3.664 1.358", "O 3.272 -1.900 2.435", "O -3.336 -2.454 -0.589", "O 1.848 -3.969 3.475", "H 1.328 4.153 -0.365", "H 1.629 2.062 1.617", "H -1.219 1.726 1.658", "H -3.268 0.764 -0.172", "H -2.860 3.145 -1.747", "H -0.704 4.961 -2.277", "H -0.049 2.615 -3.831", "H 1.034 0.002 -3.315", "H 1.705 0.052 -0.495", "H -0.966 -0.695 -1.331", "H -0.535 -0.363 1.415", "H 2.302 -1.836 1.122", "H -1.753 0.128 -2.549", "H 4.168 -2.196 2.216", "H 2.853 -2.659 2.918", "H -2.353 -2.368 -0.554", "H -3.662 -1.743 -0.019", "H 1.186 -3.892 2.737", "H 1.356 -3.753 4.282"], "saddle 1": ["N -0.230 -2.372 1.106", "Si -1.204 -1.261 2.064", "N -2.840 -1.753 1.734", "Si -3.268 -1.774 0.070", "N -2.169 -2.761 -0.809", "Si -0.491 -2.337 -0.633", "N -0.233 -0.710 -1.161", "Si -0.885 0.625 -0.250", "N -0.925 0.333 1.459", "N -2.850 -0.108 -0.482", "O 2.871 0.281 0.146", "P 2.108 1.575 0.665", "O 2.908 2.775 0.254", "O 0.735 1.609 -0.234", "O 1.705 1.428 2.097", "O 2.490 -1.918 1.483", "O 0.838 2.890 -2.287", "O 3.415 3.291 -2.300", "H -0.318 -3.331 1.465", "H -0.882 -1.347 3.499", "H -3.564 -1.436 2.382", "H -4.684 -2.089 -0.180", "H -2.479 -3.062 -1.736", "H 0.395 -3.272 -1.346", "H 0.709 -0.534 -1.514", "H -1.454 1.813 -0.902", "H -0.144 0.799 1.939", "H -3.028 0.015 -1.485", "H 2.707 -0.564 0.681", "H -3.423 0.602 -0.012", "H 0.794 2.263 -1.212", "H 2.649 -1.776 2.429", "H 1.508 -2.084 1.403", "H 1.811 3.130 -2.425", "H 0.354 3.727 -2.193", "H 3.717 4.207 -2.397", "H 3.361 3.125 -1.317"]}, "run_times": ["search by a learned potential (OrbMol-v2) plus a model of solvation (37 atoms): 1,119 s on 32 vCPUs (AMD EPYC).", "convergence of saddles, with the descents to their ends, by B3LYP-D4 in C-PCM water, in PySCF, 5 runs (37 atoms): 1,129 to 2,486 s each on 16 vCPUs (AMD EPYC).", "relaxation of the lowest candidates by B3LYP-D4 in C-PCM water, in PySCF, 3 runs (28 to 37 atoms): 703 to 1,016 s each on 16 vCPUs (Intel Xeon).", "vibrations by B3LYP-D4 in C-PCM water, in PySCF, 7 runs (28 to 37 atoms): 906 to 1,417 s each on 32 vCPUs (AMD EPYC, Intel Xeon).", "def2-TZVPD single points in PySCF, in four functionals in SMD water, and in ωB97M-V also in C-PCM and a vacuum, 5 runs (37 atoms): 720 to 1,151 s each on 16 vCPUs (AMD EPYC, Intel Xeon).", "search by a learned potential (OrbMol-v2) plus a model of solvation, 3 runs (17 to 28 atoms): 216 to 715 s each on 16 vCPUs (AMD EPYC, Intel Xeon).", "relaxation of the lowest candidates by B3LYP-D4 in C-PCM water, in PySCF (20 atoms): 157 s on 8 vCPUs (AMD EPYC).", "vibrations by B3LYP-D4 in C-PCM water, in PySCF, 2 runs (17 to 20 atoms): 212 to 500 s each on 16 vCPUs (AMD EPYC).", "relaxation of the lowest candidates by B3LYP-D4 in C-PCM water, in PySCF, 2 runs (8 to 17 atoms): 66 to 276 s each on 4 vCPUs (AMD EPYC).", "search by a learned potential (OrbMol-v2) plus a model of solvation (8 atoms): 161 s on 4 vCPUs (AMD EPYC).", "vibrations by B3LYP-D4 in C-PCM water, in PySCF (8 atoms): 79 s on 4 vCPUs (AMD EPYC).", "def2-TZVPD single points in PySCF, in four functionals in SMD water, and in ωB97M-V also in C-PCM and a vacuum, 3 runs (8 to 20 atoms): 177 to 542 s each on 4 vCPUs (AMD EPYC).", "def2-TZVPD single points in PySCF, in four functionals in SMD water, and in ωB97M-V also in C-PCM and a vacuum (28 atoms): 931 s on 8 vCPUs (Intel Xeon)."]}